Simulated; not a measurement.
{"formula": "C12H17AlK4O18", "space_group": "P-1", "property": "effective masses", "method": {"name": "r²SCAN+rVV10 without spin–orbit coupling or phonons, as the bare bands' conductivity masses, averaged over each edge's carriers at 300 K", "program": "The DFT code and BoltzTraP2 26.3.1"}, "notes": ["A carrier's mass is the harmonic mean over directions.", "The distance to the next band is the least at one k-point, among the states within 0.1 eV of the edge.", "A density-of-states mass gives the effective density of states at 300 K, and can lie under the conductivity mass where a band isn't parabolic.", "Values are capped at 50 mₑ. A heavier mass is only rough, and the interpolation's noise can make it far too light.", "Coordinates of k are in the reciprocal axes of the conventional cell.", "The remaining notes are on the crystal's structure and ground state.", "The gap in r²SCAN+rVV10 is typically 20 to 30% too narrow, by our tests."], "caution": "Some of these results are doubtful; see the notes after them.", "structure": {"cell": {"a": 7.206, "b": 9.246, "c": 9.442, "alpha": 64.2, "beta": 70.52, "gamma": 70.3}, "sites": [["K", "2i", 0.0478, 0.493, 0.2328], ["K", "2i", 0.4847, 0.2399, 0.9364], ["Al", "1a", 0, 0, 0], ["H", "1e", 0.5, 0.5, 0], ["H", "2i", 0.0619, 0.078, 0.5156], ["H", "2i", 0.253, 0.1213, 0.5553], ["H", "2i", 0.2408, 0.7606, 0.602], ["H", "2i", 0.3351, 0.4701, 0.5328], ["H", "2i", 0.36, 1.0163, 0.2734], ["H", "2i", 0.4315, 0.2885, 0.6342], ["H", "2i", 0.4033, 0.0201, 0.7803], ["H", "2i", 0.4403, 0.8278, 0.6108], ["C", "2i", 0.0417, 0.7833, 0.3311], ["C", "2i", 0.0562, 0.1388, 0.1703], ["C", "2i", 0.1096, 0.0817, 0.6117], ["C", "2i", 0.1485, 0.9128, 0.7465], ["C", "2i", 0.3026, 0.7832, 0.6798], ["C", "2i", 0.3429, 0.6284, 0.8235], ["O", "2i", 0.093, 0.8091, 0.1791], ["O", "2i", 0.109, 0.6516, 0.4328], ["O", "2i", 0.1382, 0.1804, 0.2386], ["O", "2i", 0.1374, 0.1225, 0.0331], ["O", "2i", 0.2186, 0.9265, 0.861], ["O", "2i", 0.2098, 0.5503, 0.9073], ["O", "2i", 0.3549, 0.396, 0.6397], ["O", "2i", 0.4783, 0.9288, 0.2601], ["O", "2i", 0.4826, 0.4117, 0.1411]], "relaxed_in": "r²SCAN+rVV10", "starting_structure": "a measured one from the Crystallography Open Database"}, "values": {"electron_mass_mₑ": 14, "electron_masses_by_direction_mₑ": {"at 21° from the normal to the bc plane": 9.3, "at 20° from b": 13, "at 12° from [1−11]": 30}, "electron_density_of_states_mass_mₑ": 9.3, "effective_density_of_conduction_states_at_300_K_per_cm3": 7.1e+20, "conduction_bottom_at": "zone-boundary point k = (0.5, 0, 0)", "distance_to_the_next_conduction_band_eV": 0.04, "hole_mass_mₑ": 5.4, "hole_masses_by_direction_mₑ": {"at 4° from c": 2.4, "at 15° from the normal to the bc plane": 8.2, "at 2° from the normal to the ac plane": "over 50"}, "hole_density_of_states_mass_mₑ": 5.9, "effective_density_of_valence_states_at_300_K_per_cm3": 3.6e+20, "valence_top_at": "zone-boundary point k = (0.5, 0.5, 0.5)", "distance_to_the_next_valence_band_eV": 0.03}, "ground_state": {"method": "r²SCAN+rVV10", "program": "dft", "energy_above_hull_meV_per_atom": 90, "magnetic_order": "none"}, "notes_on_the_results": {"notes": ["Holes, whose edge lies at the zone-boundary point k = (0.5, 0.5, 0.5): 2.39 mₑ at 4° from c, 8.25 at 15° from the normal to the bc plane and 62 at 2° from the normal to the ac plane, with a harmonic mean of 5.40. Their density-of-states mass, with all bands and valleys, is 5.90 mₑ. At the edge's own wavevector, the next band lies 0.17 eV lower. Among the states within 0.1 eV of the edge, that vertical distance falls to about 0.03 eV."], "on_the_method": {"known_error": "We have no test on bands as narrow as its electrons' and holes', whose masses depend strongly on the functional, and whose real carriers often hop as small polarons."}}, "run_times": {"this_property": ["r²SCAN+rVV10 single point with band energies, 4 runs (52 atoms, 24 k-points): from 23 s (bands at 61 k-points) to 52 s (bands at 320 k-points) on 16 vCPUs (AMD EPYC), summing to 2.8 min.", "BoltzTraP2, band interpolation and Boltzmann transport (52 atoms, 8 bands, 330 irreducible k-points): 5 s on 4 vCPUs (AMD EPYC).", "Together these used 44 vCPU-minutes."]}}